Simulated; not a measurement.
{"formula": "MgNbNiIr", "space_group": "F-43m", "property": "optical response and colour of a metal", "method": {"name": "r²SCAN", "program": "dft", "known_error": "In our tests on 21 metals, its reflectance near 633 nm missed the measured one by 4 percentage points in the median, but by 19 to 28 in copper, TiN and AuAl₂, and in an earlier test by 38 in VN."}, "notes": ["The spectrum is that of independent particles, without local fields or spin–orbit coupling. The free electrons' damping isn't calculated, but taken as 0.1 eV. The transitions between bands are smeared by 0.1 eV, and their lifetimes, which would smooth peaks and dips, are left out.", "A reflectance is a flat surface's at normal incidence, and the colour is that of its mirror reflection in daylight. They and ε are means over polarisations. The film is free-standing and has that mean ε, and the sunlight is AM1.5G. The sphere is far smaller than the wavelength, and a value for a range is a mean over photon energy. The dip is the lowest clear local minimum from 390 to 750 nm, and its place is only rough.", "These are the figures of the magnetic order that is given, and can change much with that order. The plasma energy and colour can be far off if the moments are false. Its magnetic order, with its orbitals, has less symmetry than the structure, and so adds to any difference between polarisations. Domains, or warmth, would average that part out.", "The remaining notes are on the crystal's structure and ground state.", "r²SCAN can give a metal moments that are too large, or that the real one lacks, and can choose the wrong order."], "caution": "Some of these results are doubtful; see the notes after them.", "structure": {"cell": {"a": 6.198}, "sites": [["Mg", "4a", 0, 0, 0], ["Nb", "4b", 0.5, 0.5, 0.5], ["Ni", "4c", 0.25, 0.25, 0.25], ["Ir", "4d", 0.75, 0.75, 0.75]], "relaxed_in": "r²SCAN", "starting_structure": "a calculated one from the Alexandria database"}, "values": {"unscreened_plasma_energy_of_free_electrons_eV": null, "lowest_plasmon_eV": null, "interband_onset_eV": null, "reflectance_percent": {"450 nm": 52, "550 nm": 49, "633 nm": 54, "650 nm": 54}, "permittivity_at_633_nm": {"ε1": 5.6, "ε2": 25}, "dip_in_reflectance": {"wavelength_nm": 560, "reflectance_percent": 49}, "interband_ε2": {"0.5 eV": 57, "0.75 eV": 80, "1 eV": 58, "1.25 eV": 22, "1.5 eV": 22, "2 eV": 24, "3 eV": 23, "5 eV": 9.1}, "colour_CIELAB": {"L*": 76, "a*": 2, "b*": -2, "C*": 3}, "sunlight_absorbed_by_an_opaque_piece_percent": 44, "daylight_through_a_10_nm_film_percent": 20, "width_of_hyperbolic_range_eV": null, "absorption_of_a_small_sphere_in_water_um2_per_um3": {"400 to 700 nm": 9.8, "700 to 1350 nm": 4.3}, "mean_interband_ε2_from_800_to_2500_nm": 49}, "ground_state": {"method": "r²SCAN", "program": "dft", "energy_above_hull_meV_per_atom": 37, "magnetic_order": "antiferromagnetic"}, "notes_on_the_results": {"notes": ["In this method it is a semimetal, whose few free carriers depend on how the Fermi level is smeared. Their plasma energy comes out about 0.4 eV, which is too rough to count as a value, and the plasmon gets none either.", "Up to 8 eV, the mean ε₂ of the transitions between bands has local peaks of 80 at 0.8 eV, 28 at 1.8 eV and 8.0 at 7.2 eV. It is already over 1 at 0.3 eV, the lowest energy that is looked at, so no onset is given.", "At 633 nm, depending on the polarisation, the reflectance runs from 53 to 56%, a contrast of 3 points.", "Between 0.5 and 5 eV, a small sphere of it in water absorbs with its most prominent peak at 1.28 eV, where its cross-section for each volume is 6.3 μm² per μm³ and ε is 2.9 + 19i for the polarisation that absorbs most. By 5 eV that cross-section has risen further, to 58. The sphere's plasmon needs ε₁ near −3.5 and a small ε₂.", "From 3.26 eV to 3.40 eV, ε₁ is negative for one polarisation and positive for another, and that is the widest of several such stretches. But to count as hyperbolic it has to be larger in size than ε₂ in both, and no such range is 0.05 eV wide. Within that stretch it comes nearest at 3.36 eV, where ε is −1.2 + 19i at 35° from b and 0.28 + 20i at 55° from b.", "The order of its spins splits polarisations that the structure makes alike, so its contrast between polarisations and any hyperbolic range may owe something to that order, and aren't given as values."]}, "run_times": {"this_property": ["r²SCAN single point with independent-particle optics (8 atoms, 392 k-points, 125 bands, k·p interpolation between the k-points, spin-polarised): 2.1 min on 4 vCPUs (AMD EPYC)."]}}